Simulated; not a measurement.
{"formula": "Na3Cr2ZrS6", "space_group": "C2/m", "property": "plasma frequency and Fermi velocity", "method": {"name": "r²SCAN", "program": "The DFT code and BoltzTraP2 26.3.1", "known_error": "In our tests on 28 metals, its plasma frequencies missed the measured ones by 13% in the median and were mostly too high, most of all in the magnets Fe and FeSn, at 1.7 and 2.6 times the measured."}, "notes": ["BoltzTraP2 interpolated the bands from 384 irreducible k-points. The sums over the Fermi surface are at 300 K, without spin–orbit coupling. The plasma frequency is Drude's, unscreened. All electrons are taken to have one mean free path λ, which isn't calculated. Correlations that make electrons heavier are left out.", "These are the figures of the magnetic order that is given, and can change much with that order.", "The remaining notes are on the crystal's structure and ground state.", "Without a U, r²SCAN can turn an insulating sulfide or selenide with moments into a metal, as r²SCAN did GaV₄S₈ in our tests, though most such metals had no gap in HSE06 either.", "r²SCAN can give a metal moments that are too large, or that the real one lacks, and can choose the wrong order.", "r²SCAN puts the magnetic metals Cr, Fe and Co too low in energy beside many of their compounds, so this crystal's energy above the hull may be too high."], "values": {"plasma_frequency_eV": 0.94, "rms_fermi_velocity_1e5_m_per_s": 1.37, "resistivity_times_mean_free_path_1e-16_ohm_m2": 80.5, "lowest_plasma_frequency_eV": 0.53, "highest_plasma_frequency_eV": 1.12, "resistivity_times_mean_free_path_along_best_axis_1e-16_ohm_m2": 60.4, "resistivity_times_mean_free_path_along_worst_axis_1e-16_ohm_m2": 222}, "structure": {"cell": {"a": 6.308, "b": 11.047, "c": 6.868, "beta": 107.43}, "sites": [["Na", "2a", 0, 0, 0], ["Na", "4g", 0, 0.3348, 0], ["Cr", "4h", 0, 0.1689, 0.5], ["Zr", "2d", 0, 0.5, 0.5], ["S", "4i", 0.229, 0, 0.7101], ["S", "8j", 0.2463, 0.3301, 0.7113]], "relaxed_in": "r²SCAN", "starting_structure": "a calculated one from the Alexandria database"}, "ground_state": {"method": "r²SCAN", "program": "dft", "energy_above_hull_meV_per_atom": 34, "magnetic_order": "antiferromagnetic"}, "notes_on_the_results": {"notes": ["The plasma frequency is 1.12 eV at 8° from a, 1.06 along b and 0.53 at 8° from the normal to the ab plane, with a root mean square of 0.94. On their own k-mesh, these sums have 0.35 states per eV and atom at the Fermi level.", "The resistivity times λ is 60.4 × 10⁻¹⁶ Ω m² at 7° from a, 61.8 along b and 222 at 7° from the normal to the ab plane, with a harmonic mean of 80.5.", "The remaining notes are on the crystal's structure and ground state.", "The ground state's Fermi level lies about 0.2 eV above a gap of about 1.5 eV, with 2 electrons between them for every 24 atoms."]}, "run_times": {"this_property": ["r²SCAN single point with band energies, 5 runs (24 atoms, 224 k-points, spin-polarised): from 49 s (bands at 58 k-points) to 2.5 min (bands at 320 k-points) on 16 vCPUs (Intel Xeon), summing to 8.9 min.", "BoltzTraP2, band interpolation and Boltzmann transport, 3 runs (24 atoms, 10 bands): from 3 s (146 irreducible k-points) to 4 s (384 irreducible k-points) on 4 vCPUs (AMD EPYC), summing to 11 s.", "Together these used 2.4 vCPU-hours."]}}